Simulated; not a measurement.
{"formula": "Y6P5F", "space_group": "C2/m", "property": "orbital make-up of the electronic states", "method": {"name": "r²SCAN, with Löwdin's projections of the states", "program": "our DFT code", "known_error": "In our tests on 61 crystals, our DFT code and VASP agreed within 0.05 eV on a centre and 1 point on a share nine times in ten, but another choice of orbitals often changes a share by 10 to 60% of itself, and typically moves a centre by 0.1 eV, or by 0.3 for an early metal's d and 0.7 for a metal's p."}, "notes": ["Our DFT code projects the states on free atoms' orbitals, made orthogonal by Löwdin's method, and our own script averages over energy, so counts and shares are approximate.", "A shell's centre is the mean energy of the middle 80% of its filled states, over all its element's atoms, and its marks are the means around their 10% and 90% points. Its count includes its share of the bonds, so a formally empty shell has one too.", "What a shell has below the lowest energy that is counted, as in the 2s bands of N, O and F, is left out, so its count can be short.", "Energies are from the Fermi level, and states are counted down to −12 eV. A shell may have gaps between its marks, so its centre is a mean and needn't be a level. Weight in a distant band can pull a mark far out, and the centre too.", "Densities of states are of both spins, and are converged to about 5%, except beside narrow peaks and in dips. Those at the Fermi level are averaged over about 0.1 eV, so beside a steep edge they take in its tail.", "The rest of the states lies in shells that aren't named, such as most elements' outer s, or in no orbital, as between the atoms. Most metals' empty p shells aren't projected on, so their neighbours' counts and shares take in part of that weight.", "The d shell of Y is wide enough to take in part of the neighbours' states, so its weight in the filled states and at the Fermi level can be too high."], "structure": {"cell": {"a": 6.865, "b": 11.882, "c": 6.865, "beta": 109.4}, "sites": [["Y", "4i", 0.2437, 0, 0.7559], ["Y", "8j", 0.2446, 0.1707, 0.2461], ["P", "2a", 0, 0, 0], ["P", "4g", 0, 0.3351, 0], ["P", "4h", 0, 0.1669, 0.5], ["F", "2d", 0, 0.5, 0.5]], "relaxed_in": "r²SCAN", "starting_structure": "a calculated one from the Alexandria database"}, "values": {"filled_shells": {"Y 4d": {"electrons_per_atom": 2.0, "centre_eV": -3.54, "lower_mark_eV": -9.4, "upper_mark_eV": -0.8}, "P 3p": {"electrons_per_atom": 4.0, "centre_eV": -3.22, "lower_mark_eV": -4.5, "upper_mark_eV": -2.2}, "F 2p": {"electrons_per_atom": 5.6, "centre_eV": -7.27, "lower_mark_eV": -7.3, "upper_mark_eV": -7.1}}, "states_at_the_fermi_level_per_eV_per_atom": 0.27, "mean_states_per_eV_per_atom_in_ranges_from_the_fermi_level": {"−1.5 to 0 eV": 0.11, "−0.3 to 0 eV": 0.24, "0 to 0.3 eV": 0.33, "0 to 1.5 eV": 0.46}, "shares_at_the_fermi_level_percent": {"Y 4d": 83, "P 3p": 10, "F 2p": 1, "the rest": 6}, "states_at_the_fermi_level_per_eV_per_atom_of_its_element": {"Y 4d": 0.45, "P 3p": 0.063, "F 2p": 0.033}}, "ground_state": {"method": "r²SCAN", "program": "our DFT code", "energy_above_hull_meV_per_atom": 48, "magnetic_order": "none"}, "notes_on_the_results": {"notes": ["Within 1.5 eV of the Fermi level the density of states, per eV and atom and averaged over about 0.1 eV, is highest (0.66) at +0.90 eV. Unaveraged, it is under 0.002, as in a gap or a very light band, from about −1.48 to −1.23 eV."]}, "run_times": {"this_property": ["Our DFT code, r²SCAN single point with density of states (12 atoms, 6×6×6 k-mesh, 1,440-point k-mesh for the density of states): 35 s on 16 vCPUs (AMD EPYC)."]}}